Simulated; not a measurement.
{"formula": "BaMg4Ga", "space_group": "Pmma", "property": "orbital make-up of the electronic states", "method": {"name": "r²SCAN, with Löwdin's projections of the states", "program": "our DFT code", "known_error": "In our tests on 61 crystals, our DFT code and VASP agreed within 0.05 eV on a centre and 1 point on a share nine times in ten, but another choice of orbitals often changes a share by 10 to 60% of itself, and typically moves a centre by 0.1 eV, or by 0.3 for an early metal's d and 0.7 for a metal's p."}, "notes": ["Our DFT code projects the states on free atoms' orbitals, made orthogonal by Löwdin's method, and our own script averages over energy, so counts and shares are approximate.", "A shell's centre is the mean energy of the middle 80% of its filled states, over all its element's atoms, and its marks are the means around their 10% and 90% points. Its count includes its share of the bonds, so a formally empty shell has one too.", "Energies are from the Fermi level, and states are counted down to −17 eV. A shell may have gaps between its marks, so its centre is a mean and needn't be a level. Weight in a distant band can pull a mark far out, and the centre too.", "Densities of states are of both spins, and are converged to about 5%, except beside narrow peaks and in dips. Those at the Fermi level are averaged over about 0.1 eV, so beside a steep edge they take in its tail.", "The empty d shell of Ba is projected on for the shares, and not for the counts.", "The d shell of Ba is wide enough to take in part of the neighbours' states, so its weight at the Fermi level can be too high.", "These states are calculated without spin–orbit coupling, which would split Ba 5p."], "caution": "Some of these results are doubtful; see the notes after them.", "values": {"filled_shells": {"Ba 5p": {"electrons_per_atom": 6.0, "centre_eV": -14.03, "lower_mark_eV": -14.1, "upper_mark_eV": -13.9}, "Ga 4s": {"electrons_per_atom": 1.7, "centre_eV": -6.32, "lower_mark_eV": -7.7, "upper_mark_eV": -2.3}, "Ga 4p": {"electrons_per_atom": 3.9, "centre_eV": -2.18, "lower_mark_eV": -4.4, "upper_mark_eV": -0.5}}, "states_at_the_fermi_level_per_eV_per_atom": 0.37, "mean_states_per_eV_per_atom_in_ranges_from_the_fermi_level": {"−1.5 to 0 eV": 0.51, "−0.3 to 0 eV": 0.38, "0 to 0.3 eV": 0.37, "0 to 1.5 eV": 0.48}, "shares_at_the_fermi_level_percent": {"Ba 5d": 37, "Ga 4p": 18, "Ga 4s": 1, "the rest": 44}, "states_at_the_fermi_level_per_eV_per_atom_of_its_element": {"Ba 5d": 0.82, "Ga 4s": 0.023, "Ga 4p": 0.39}}, "structure": {"cell": {"a": 8.642, "b": 4.57, "c": 8.299}, "sites": [["Ba", "2e", 0.25, 0, 0.3945], ["Mg", "2a", 0, 0, 0], ["Mg", "2f", 0.25, 0.5, 0.0436], ["Mg", "4j", 0.066, 0.5, 0.719], ["Ga", "2e", 0.25, 0, 0.8023]], "relaxed_in": "r²SCAN", "starting_structure": "a calculated one from the Alexandria database"}, "ground_state": {"method": "r²SCAN", "program": "our DFT code", "energy_above_hull_meV_per_atom": 37, "magnetic_order": "none"}, "notes_on_the_results": {"notes": ["Within 1.5 eV of the Fermi level the density of states, per eV and atom and averaged over about 0.1 eV, is highest (0.79) at the upper end of that range. Within 1.5 eV of the Fermi level it is lowest (0.28) at +0.45 eV.", "The rest of the states lies in shells that aren't named, such as most elements' outer s, or in no orbital, as between the atoms. At the Fermi level it is so large that the named shells are a poor description. Most metals' empty p shells aren't projected on, so their neighbours' counts and shares take in part of that weight."]}, "run_times": {"this_property": ["Our DFT code, r²SCAN single point with density of states, 2 runs (12 atoms, 160 k-points, 960-point k-mesh for the density of states): 30 to 34 s each on 16 vCPUs (AMD EPYC).", "Of these, the runs added for the analysis of the shells (methods run: r²SCAN) used 8.0 vCPU-minutes.", "Of these, the runs added for the analysis of the Fermi level (methods run: r²SCAN) used 9.1 vCPU-minutes.", "A calculation may also rest on runs that weren't added for it."]}}